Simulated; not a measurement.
{"formula": "ScNi", "space_group": "Pnma", "property": "Bader charges", "method": {"name": "r²SCAN, with Bader's analysis of the density", "program": "our DFT code", "known_error": "In our tests on over 100 crystals, our DFT code's and VASP's mean charges of an element differed by 0.01 e in the median, and by about 0.3 e at most, in perchlorates, where our DFT code's match a calculation with all the electrons."}, "notes": ["A Bader charge is not an oxidation state: in a salt it's usually smaller, and in an alloy it also counts how the atoms share the space.", "Our own script averages the atoms' charges, and gives any maximum of the density on a bond between two like atoms of a non-metal or metalloid to those atoms.", "Electrons between the atoms, as in an electride, count as an atom's unless the density has a maximum there."], "structure": {"cell": {"a": 6.309, "b": 4.134, "c": 5}, "sites": [["Sc", "4c", 0.1815, 0.25, 0.1391], ["Ni", "4c", 0.0361, 0.25, 0.6379]], "relaxed_in": "r²SCAN", "starting_structure": "a calculated one from the Alexandria database"}, "values": {"mean_charges_e": {"Sc": 1.47, "Ni": -1.47}, "mean_basin_volumes_Å3": {"Sc": 11.5, "Ni": 21.1}}, "ground_state": {"method": "r²SCAN", "program": "our DFT code", "energy_above_hull_meV_per_atom": 20, "magnetic_order": "none"}, "notes_on_the_results": {"notes": ["The remaining notes are on the crystal's structure and ground state.", "The crystal lies 20 meV per atom above another structure of this formula, a measured one (COD 1523178) in space group Pm-3m."]}, "run_times": {"this_property": ["Our DFT code, r²SCAN single point with Bader charges (8 atoms, 672 k-points): 25 s on 4 vCPUs (AMD EPYC)."]}}